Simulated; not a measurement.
{"formula": "Cu2ZnSnS4", "space_group": "Pmn2_1", "property": "point defect", "of": {"defect": "Zn on Cu's site"}, "method": {"name": "r²SCAN supercell at one k-point, searched from several starting structures in PBEsol, corrected for its size, and set against HSE06's band edges", "program": "VASP 6.6.1, with our DFT code for the band edges and the permittivity, and pydefect 0.10.1 for the correction", "known_error": "This sort of defect wasn't checked systematically, but donors' levels deeper than 0.1 eV were 0.4 eV from measured ones on average, and anion vacancies' 0.6 eV; formation energies were 0.5 eV off for Schottky and Frenkel pairs, nearly all in halides, and a like calculation of neutral oxygen vacancies was 0.8 eV off."}, "notes": ["Charges from +1 to −1 were calculated, in a supercell of 64 atoms whose images lie 11.9 Å apart. There, at one mean-value k-point, away from Γ, VASP relaxed nine defect structures with PBEsol, and then, with r²SCAN, the best at each charge that the defect held. A relaxation stops, often at its first step in the second functional, once it is predicted to gain under 4 meV more in the first or 8 meV in the second, and that gain is counted. One that runs out of steps may have up to 50 meV left. The size correction (after Kumagai and Oba) uses a static permittivity of 9.9 to 11.2 by axis, from our DFT code's perturbation theory with r²SCAN. That functional gives this crystal a direct gap of only 0.39 eV, so the permittivity is a rough one, from a coarse k-mesh that avoids the points of high symmetry.", "Only the nearest neighbours are listed, so longer bonds may be left out.", "The remaining notes are on the crystal's structure and ground state.", "A real form can lie above another if it is made at high pressure or temperature. DFT can also misrank two forms, as r²SCAN puts rutile above anatase, and hcp Co above bcc.", "r²SCAN puts Cu's and Ag's filled d levels too high, so such a compound's gap is typically 0.6 to 1.1 eV too narrow, and can close."], "caution": "Some of these results are doubtful; see the notes after them.", "values": {"host_band_gap_eV": 1.22, "stable_charges": [1], "further_charges_may_be_stable": true, "transition_levels": [], "formation_energy_with_fermi_level_at_valence_band_top_eV": {"+1": -0.16}, "formation_energy_with_fermi_level_in_mid_gap_eV": 0.45, "growth_for_these_energies": {"favours_the_defect": "most", "chemical_potentials_from_elements_at_0_K_eV": {"Zn": -1.46, "Cu": -0.33}, "in_equilibrium_with": ["the phases into which the crystal would decompose, in its place", "solid SnS from the Materials Project", "solid ZnS from the Materials Project"]}}, "structure": {"cell": {"a": 7.607, "b": 6.615, "c": 6.304}, "sites": [["Cu", "4b", 0.2508, 0.1683, 0], ["Zn", "2a", 0, 0.3341, 0.4953], ["Sn", "2a", 0, 0.664, 0.9957], ["S", "2a", 0, 0.3177, 0.867], ["S", "2a", 0, 0.671, 0.383], ["S", "4b", 0.2432, 0.1554, 0.3628]], "relaxed_in": "r²SCAN", "starting_structure": "a calculated one from the Materials Project"}, "ground_state": {"method": "r²SCAN", "program": "our DFT code", "energy_above_hull_meV_per_atom": 10, "magnetic_order": "none"}, "notes_on_the_results": {"notes": ["Aligned by the mean electrostatic potential, HSE06's valence-band top lies 0.68 eV below r²SCAN's, and its conduction-band bottom 0.13 eV above r²SCAN's, whose gap is 0.41 eV with the supercell's settings. These values leave out spin–orbit coupling, which hardly changes the ground state's gap. Unless it is said below, a deep level stays put while those edges move, so its depth changes by that edge's shift.", "At a charge of +1, it has 4 S at 2.36 Å, where Cu had 4 S at 2.30 Å. At a charge of −1, it has 4 S at 2.30 to 2.38 Å, where Cu had 4 S at 2.30 Å, and one S atom has moved 0.8 Å towards the defect's site.", "These energies put the crystal 10 meV per atom above its competing phases of other formulas, which is within the functional's error, so it is taken as level with them, which narrows the chemical potentials' range or fixes them.", "Not every starting structure settled in the search for a distortion that traps an electron at a charge of +1, so a lower state at a charge of 0 may have been missed.", "These further numbers aren't settled. With a calculated band mass of 0.16 free-electron masses, a hydrogen-like model would bind the electron at a charge of 0 by roughly 0.019 eV.", "At a charge of −1, but for the move of the conduction-band bottom to HSE06's, electrons are bound hardly more deeply than in the perfect crystal, if at all, and may lie on the host. So that charge isn't counted. Whether a charge more negative than +1 is stable isn't known, since that turns on an energy that this method can't give.", "These numbers aren't settled, and are only for information. With the Fermi level at the valence-band top, the formation energy came out at 2.15 eV at a charge of −1. Counted from the valence-band top, the runs put the level (+1/−1) at 1.16 eV.", "With the Fermi level less than 0.16 eV above the valence-band top its energy is below zero, so it would form until it had pushed the Fermi level back.", "The remaining notes are on the crystal's structure and ground state.", "Another structure of this formula, a measured one (COD 4328658) in space group I-4, lies 8 meV per atom below the crystal."]}, "run_times": {"this_property": ["Our DFT code, r²SCAN single point (16 atoms, 36 k-points): 27 s on 4 vCPUs (Intel Xeon).", "Our DFT code, HSE06 single point (16 atoms, 54 k-points): 2.9 min on 16 vCPUs (AMD EPYC).", "Our DFT code, r²SCAN single point with band energies (16 atoms, 64 k-points, bands at 4 k-points): 48 s on 4 vCPUs (Intel Xeon).", "Our DFT code, r²SCAN DFPT permittivity and Born charges with their ground state (16 atoms, 36 k-points): 5.3 min on 16 vCPUs (AMD EPYC).", "Our DFT code, r²SCAN DFPT Γ-point phonons with their ground state (16 atoms, 36 k-points): 75 min on 16 vCPUs (AMD EPYC).", "pydefect, finite-size charge corrections, 8 runs: 2 to 3 s each on 4 vCPUs (AMD EPYC), summing to 17 s.", "Its runs, timed or not, include those on the perfect crystal, and any on an element, but not those behind its hull of competing phases."]}}